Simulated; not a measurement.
{"formula": "Sr2AuSb", "space_group": "Fm-3m", "property": "spin–orbit splittings at the band edges", "method": {"name": "r²SCAN with spin–orbit coupling", "program": "dft", "known_error": "In our tests on 11 semiconductors with no atom heavier than tellurium, r²SCAN's split-off energies were typically 5% under the measured ones (in Carrier and Wei, arXiv:cond-mat/0403409), while its gaps are usually too narrow, and its spin splittings have had only one test against measurement (Sakano et al., arXiv:1205.3005)."}, "notes": ["The bands, and so the gap, were made self-consistent with spin–orbit coupling, with no atom moved.", "The crystal has an inversion, which with time reversal keeps every level twofold, so no band's spins are split.", "The remaining notes are on the crystal's structure and ground state.", "Without spin–orbit coupling, a narrow gap in r²SCAN+rVV10 of a compound of Sb, Te, Hg or Tl can be too wide as well as too narrow.", "With spin–orbit coupling a gap in r²SCAN+rVV10 is usually too narrow, so it needn't be nearer the real one than the gap without."], "values": {"r²SCAN_gap_without_the_coupling_eV": 0.82, "r²SCAN_gap_with_the_coupling_eV": 0.67, "valence_top_at": "L", "conduction_bottom_at": "L", "valence_spin_splitting_meV": 0, "valence_spin_splitting_coefficient_α_eV_Å": 0, "conduction_spin_splitting_meV": 0, "conduction_spin_splitting_coefficient_α_eV_Å": 0}, "structure": {"cell": {"a": 7.834}, "sites": [["Sr", "8c", 0.25, 0.25, 0.25], ["Au", "4a", 0, 0, 0], ["Sb", "4b", 0.5, 0.5, 0.5]], "relaxed_in": "r²SCAN+rVV10", "starting_structure": "a calculated one from the Materials Project"}, "ground_state": {"method": "r²SCAN+rVV10", "program": "dft", "energy_above_hull_meV_per_atom": 16, "magnetic_order": "none"}, "notes_on_the_results": {"notes": ["Without the coupling, neither edge is a threefold level that lies clear of the other bands, so no split-off energy is given."]}, "run_times": {"this_property": ["r²SCAN single point, 2 runs (4 atoms): 5 s (4×4×4 k-mesh) and 6 s (7×7×7 k-mesh) on 4 vCPUs (AMD EPYC).", "r²SCAN single point with band energies, 5 runs (4 atoms, 6×6×6 k-mesh): from 7 s (bands at 19 k-points) to 8 s (bands at 49 k-points) on 4 vCPUs (AMD EPYC), summing to 39 s.", "r²SCAN+SOC single point with band energies (4 atoms, 5×5×5 k-mesh, with a search for the band edges over many further k-points): 7 s on 16 vCPUs (AMD EPYC).", "Together these used 5.2 vCPU-minutes."]}}